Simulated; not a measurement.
{"formula": "ZrBr", "space_group": "R-3m", "property": "Seebeck coefficient against doping and temperature", "of": {"carriers": "holes"}, "method": {"name": "Boltzmann equation at a constant relaxation time, on r²SCAN's bands with spin–orbit coupling and without rVV10", "program": "The DFT code and BoltzTraP2 26.3.1", "known_error": "In our tests on six undoped semimetals at 300 K, it had the wrong sign in four, and missed the measured coefficients by 9 to 177 μV/K. In later tests with the DFT code on ScAs and WSi₂, whose bands overlap by over 1 eV, it had the right signs, and missed their small coefficients by up to 7 μV/K. In our tests on 18 doped crystals with gaps under 1 eV in r²SCAN, it missed 76 measured coefficients by 24 μV/K in the median, and nine in ten by under 100. Our checks add no k-points between the lines that a note describes, so a value can occasionally be off by several times what they show, above all where many bands cross near an edge, as in a supercell."}, "notes": ["Each mass is that of one parabolic band with as many holes and the same conductivity or Seebeck coefficient. Those are of the holes alone, and count the undoped crystal's own among them.", "While one sign of carrier conducts, the coefficient depends on how the relaxation time changes with energy, and not on its length. The second set of values has scattering in proportion to the density of states, which in doped crystals missed measurements by more, nearly always falling short, and sometimes had the wrong sign.", "Doping only moves the Fermi level in the static crystal's bands, which is crude at 10²¹ per cm³. Phonon drag and polarons are left out, and whether the crystal can be so doped or so heated isn't calculated."], "caution": "Some of these results are doubtful; see the notes after them.", "structure": {"cell": {"a": 3.516, "c": 28.12}, "sites": [["Zr", "6c", 0, 0, 0.2082], ["Br", "6c", 0, 0, 0.3915]], "relaxed_in": "r²SCAN+rVV10", "starting_structure": "a measured one from the Crystallography Open Database"}, "values": {"net_doping_per_cm3": [1e+18, 1e+19, 1e+20, 1e+21], "seebeck_coefficient_microvolt_per_K": {"300 K": [10, 16, 60, 15], "600 K": [-10, -8, 16, 31], "900 K": [-20, -18, -3, 42]}, "seebeck_coefficient_with_scattering_by_density_of_states_microvolt_per_K": {"300 K": [129, 128, 104, 7], "600 K": [100, 100, 92, 16], "900 K": [86, 86, 81, 26]}, "seebeck_coefficient_by_axis_microvolt_per_K": {"a": {"300 K": [13, 19, 62, 15], "600 K": [-9, -6, 17, 31], "900 K": [-18, -17, -2, 42]}, "c": {"300 K": [-234, -233, -200, 21], "600 K": [-260, -260, -259, 37], "900 K": [-277, -277, -278, -8]}}, "conductivity_over_relaxation_time_1e18_per_ohm_m_s": {"300 K": [4.3, 4.3, 5.3, 26], "600 K": [9.8, 9.9, 10, 26], "900 K": [15, 15, 15, 26]}, "conductivity_over_relaxation_time_by_axis_1e18_per_ohm_m_s": {"a": {"300 K": [6.3, 6.4, 7.9, 39], "600 K": [15, 15, 15, 39], "900 K": [22, 22, 22, 38]}, "c": {"300 K": [0.12, 0.12, 0.073, 0.087], "600 K": [0.21, 0.2, 0.16, 0.089], "900 K": [0.31, 0.3, 0.26, 0.1]}}, "undoped_seebeck_coefficient_microvolt_per_K": {"300 K": 10, "600 K": -11, "900 K": -20}, "undoped_seebeck_coefficient_with_scattering_by_density_of_states_microvolt_per_K": {"300 K": 130, "600 K": 100, "900 K": 86}, "undoped_seebeck_coefficient_by_axis_microvolt_per_K": {"a": {"300 K": 12, "600 K": -9, "900 K": -18}, "c": {"300 K": -234, "600 K": -260, "900 K": -277}}, "undoped_conductivity_over_relaxation_time_1e18_per_ohm_m_s": {"300 K": 4.3, "600 K": 9.8, "900 K": 15}, "undoped_conductivity_over_relaxation_time_by_axis_1e18_per_ohm_m_s": {"a": {"300 K": 6.3, "600 K": 15, "900 K": 22}, "c": {"300 K": 0.12, "600 K": 0.21, "900 K": 0.31}}, "undoped_carriers_of_each_sign_per_cm3": {"300 K": 9.1e+19, "600 K": 2.1e+20, "900 K": 3.3e+20}, "fermi_level_below_the_valence_band_top_eV": {"300 K": [0.04, 0.04, 0.06, 0.38], "600 K": [0.08, 0.08, 0.1, 0.38], "900 K": [0.12, 0.13, 0.14, 0.38]}, "conductivity_mass_in_electron_masses": {"300 K": [0.81, 0.81, 0.81, 1.1], "600 K": [0.84, 0.84, 0.85, 1.1], "900 K": [0.91, 0.91, 0.92, 1.1]}, "seebeck_mass_in_electron_masses": {"300 K": [1.2, 1.2, 1.1, 0.51], "600 K": [0.84, 0.84, 0.81, 0.52], "900 K": [0.71, 0.71, 0.7, 0.53]}, "highest_power_factor_over_relaxation_time_1e10_W_per_m_K2_s": {"300 K": 3.2, "600 K": 4.1, "900 K": 4.7}, "doping_at_that_power_factor_per_cm3": {"300 K": 2e+20, "600 K": 5e+20, "900 K": 8e+20}, "seebeck_coefficient_at_that_power_factor_microvolt_per_K": {"300 K": 65, "600 K": 50, "900 K": 46}, "gap_of_these_bands_eV": 0.02}, "ground_state": {"method": "r²SCAN+rVV10", "program": "dft", "energy_above_hull_meV_per_atom": 0, "magnetic_order": "none"}, "notes_on_the_results": {"notes": ["The undoped crystal's own electrons and holes change the coefficient by 10 μV/K or more up to 10²⁰ per cm³ at 300 K, up to 10²⁰ at 600 K and up to 10²⁰ at 900 K, and the second set's often at heavier doping and lower temperature too. Those values, of which some even have their sign reversed, hang on the gap, and on giving electrons and holes the same relaxation time. r²SCAN usually makes a gap too narrow. HSE06 gives these bands a gap of 0.13 eV.", "The bands have a gap of 0.02 eV, against a gap or overlap of under 0.05 eV without spin–orbit coupling. A narrow gap or an overlap can change much with the method, and these results with it.", "Within 0.3 eV of their top, the valence bands have maxima at Γ (one valley).", "The sums count the calculated bands' states within 1.2 eV of the band edges, with BoltzTraP2's limit on the Fermi function's argument (fd._FD_XMAX) set to 60. For the second set, our script finds the mean squared velocity at each energy in bins of 0.005 meV, on up to eight randomly shifted k-meshes.", "BoltzTraP2 interpolated the bands from 489 k-points that symmetry leaves distinct, and misses further points near the edges by about 1 meV. The crystal's lattice planes lie up to 9.4 Å apart, so each k-point near a band edge was put on a line of 12 across the zone, at right angles to those planes. As a check, the sums were repeated with lines of half as many, and with a Fourier series that is smoother from one line to the next, and on a coarser mesh of the interpolated bands, each time with other random shifts. That changes the given tables of Seebeck coefficients and conductivities by 1% or less, with a coefficient's size taken as at least 86 μV/K and at most 500.", "If the real crystal has a gap, even HSE06 may leave it too narrow or closed, since the structure was relaxed without one, which can move the bonds that set it.", "The undoped values hang on the gap, and the coefficient above all on the assumption that electrons and holes have the same relaxation time. At 600 and 900 K the two sets disagree even in its sign, so the bands alone don't settle it.", "The values without an axis are for grains of all orientations side by side. It can conduct under 5% as well along c as it does at best, so the coefficient there is of little use, and a few carriers of the other sign can set it.", "The highest power factor is sought among the dopings of 10¹⁷ to 10²¹ per cm³ that give the coefficient the carriers' own sign, and leave the Fermi level within 0.5 eV of the gap. At 300, 600 and 900 K its coefficient is under 100 μV/K in size, so the carriers' own conduction of heat would leave a poor thermoelectric.", "The remaining notes are on the crystal's structure and ground state.", "The ground state's bands, in r²SCAN+rVV10, touch or overlap only slightly, and that functional can close a real gap."]}, "run_times": {"this_property": ["r²SCAN single point, 2 runs (4 atoms): 3 s (100 k-points) and 14 s (2,700 k-points) on 4 vCPUs (Intel Xeon).", "r²SCAN single point with band energies, 2 runs (4 atoms, 578 k-points): 7 s (bands at 36 k-points) and 17 s (bands at 267 k-points) on 4 vCPUs (Intel Xeon).", "r²SCAN single point with band energies (4 atoms, 578 k-points, bands at 776 k-points): 8 s on 16 vCPUs (AMD EPYC).", "r²SCAN+SOC single point with band energies, 3 runs (4 atoms, 675 k-points): from 6 s (bands at 30 k-points) to 11 s (bands at 147 k-points) on 16 vCPUs, summing to 25 s.", "r²SCAN+SOC single point with band energies, 2 runs (4 atoms, 675 k-points): 59 s (bands at 148 k-points) and 62 s (bands at 149 k-points) on 4 vCPUs (Intel Xeon).", "BoltzTraP2, band interpolation and Boltzmann transport, 4 runs (4 atoms, 5 bands): from 14 s (288 irreducible k-points) to 37 s (489 irreducible k-points) on 4 vCPUs (AMD EPYC), summing to 85 s.", "BoltzTraP2, band interpolation and search for valleys (4 atoms, 5 bands, 198 irreducible k-points): 3 s on 4 vCPUs (AMD EPYC).", "Together these used 25 vCPU-minutes."]}}